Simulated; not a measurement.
{"formula": "BiZnO3", "space_group": "R3", "property": "point defect", "of": {"defect": "Bi vacancy", "site": ["Bi", "3a", 0, 0, 0.2759]}, "method": {"name": "HSE06 supercell at one k-point, with the atoms held where r²SCAN left them after a search in PBEsol, and corrected for its size", "program": "VASP 6.6.1, with our DFT code for the band gap and the permittivities, and pydefect 0.10.1 for the correction"}, "notes": ["Only the nearest neighbours are listed, so longer bonds may be left out.", "The remaining notes are on the crystal's structure and ground state.", "The gap of an oxide of Zn, Cd, In or tetravalent Sn in r²SCAN is often half the real one."], "caution": "Some of these results are doubtful; see the notes after them.", "structure": {"cell": {"a": 5.568, "c": 14.167}, "sites": [["Bi", "3a", 0, 0, 0], ["Bi", "3a", 0, 0, 0.2759], ["Zn", "3a", 0, 0, 0.4895], ["Zn", "3a", 0, 0, 0.771], ["O", "9b", 0.0138, 0.3126, 0.8756], ["O", "9b", 0.0292, 0.6181, 0.0458]], "relaxed_in": "r²SCAN", "starting_structure": "a calculated one from the Alexandria database"}, "values": {"host_band_gap_eV": 1.47, "stable_charges": null, "transition_levels": [{"charges": "+3/-2", "above_valence_band_eV": null, "below_conduction_band_eV": null}, {"charges": "-2/-3", "above_valence_band_eV": null, "below_conduction_band_eV": null}]}, "ground_state": {"method": "r²SCAN", "program": "our DFT code", "energy_above_hull_meV_per_atom": 116, "magnetic_order": "none"}, "notes_on_the_results": {"notes": ["Charges from +3 to −3 were calculated, in a supercell of 60 atoms whose images lie 9.7 Å apart. There, at one mean-value k-point, away from Γ, VASP relaxed 22 defect structures with PBEsol, and then, with r²SCAN, the best at each charge that the defect held. A relaxation stops, often at its first step in the second functional, once it is predicted to gain under 4 meV more in the first or 8 meV in the second, and that gain is counted. One that runs out of steps may have up to 50 meV left. The size correction (after Kumagai and Oba) uses a static permittivity of 24 to 29 by axis. Of two sites it is on the one that is lowest at a charge of +1, by 0.27 eV in PBEsol. Its other charges were started only there, and on another site its levels may differ.", "VASP then ran HSE06 on five of the defect's structures and on the perfect cell, with the atoms held. Those are the states that were stable in r²SCAN or might become so, and the hybrid hasn't tested any other charge. The valence-band top is the perfect cell's highest level, moved by r²SCAN's step from its k-point to the true top, and the gap of 1.5 eV is HSE06's by our DFT code. These values leave out spin–orbit coupling, which hardly changes the ground state's gap.", "As the Fermi level rises through the gap, the defect's charge seems to go from +3 to −2, then −3. (+3/−2) isn't settled: at a charge of +2, not every starting structure settled in the search for a distortion that traps its electron. Whatever that state's energy, the charges +3 and +1 cross 1.28 eV above the valence-band top and 0.19 eV below the conduction-band bottom. The charge of +3 may not be stable at all, since the state at a charge of 0 may lie lower. The charge of −2 may not be stable at all, since the state at a charge of +2 may lie lower. (−2/−3) isn't settled, and came out 1.04 eV above the valence-band top and 0.43 eV below the conduction-band bottom.", "Counting from the valence-band top, the study from r²SCAN's energies, in the same gap, has (+3/−1) unsettled at 0.92 eV; (−1/−2) at 0.98 eV; (−2/−3) at 1.14 eV. Not all of that study's levels are settled.", "At a charge of +3, one Bi atom nearby moves 1.8 Å, to lie between two empty sites, and then has 6 O at 2.32 to 2.35 Å. At a charge of −2, with one unpaired electron and 82% of the atoms' spin on six O and one Bi, one Bi atom nearby moves 1.6 Å, to lie between two empty sites, and then has 6 O at 2.22 to 2.28 Å, while one other Bi atom moves 0.8 Å towards the site, and 10 atoms have between them formed 6 Bi–O bonds of 2.25 to 2.46 Å. At a charge of −3, one Bi atom nearby moves 1.6 Å, to lie between two empty sites, and then has 6 O at 2.28 to 2.37 Å, and 10 atoms have between them formed 6 Bi–O bonds of 2.27 to 2.38 Å.", "At a charge of −3 at least one starting structure didn't settle, or rearranged the whole cell, and is left out. Not every starting structure settled in the search for a distortion that traps an electron at a charge of +3, so a lower state at a charge of +2 may have been missed.", "These further numbers aren't settled. By HSE06's own states, at +3, +1, −1, −2 and −3, (+3/−2) lies 0.60 eV below the conduction-band bottom.", "The study in r²SCAN has these doubts, which the hybrid hasn't tested. Two or more of the vacancy's holes can bond the anions around it in many ways, and the search began from few of those. In our tests on cations' vacancies a wider one lowered some states by over 1 eV, and changed the stable charges of 25 of 38, mostly by adding a positive one low in the gap. So at the charges that hold that many holes the energy may be too high, and a stable charge or a level may be missing or wrong. A separate search, for the crystal's doping limits, found this defect lower, with a formation energy at the valence-band top of 2.06 eV at a charge of −3 and 3.83 eV at −5, though perhaps on another site. So a stable charge or a level may be missing or wrong here.", "The remaining notes are on the crystal's structure and ground state.", "Another structure of this formula, one from the Materials Project in space group P2_1/c, lies 21 meV per atom below the crystal."], "on_the_method": {"known_error": "This sort of defect wasn't checked systematically, but donors' levels deeper than 0.1 eV were 0.3 eV from measured ones on average, and anion vacancies' 0.5 eV."}}, "run_times": {"this_property": ["Our DFT code, r²SCAN single point (10 atoms, 4×4×4 k-mesh): 6 s on 4 vCPUs (Intel Xeon 6975P-C).", "Our DFT code, HSE06 single point with band energies (10 atoms, 5×5×5 k-mesh, bands at 2 k-points): 54 s on 16 vCPUs (AMD EPYC).", "Our DFT code, r²SCAN single point with band energies (10 atoms, 196 k-points, bands at 4 k-points): 9 s on 4 vCPUs (AMD EPYC).", "Our DFT code, r²SCAN DFPT Γ-point phonons, permittivity and Born charges with their ground state (10 atoms, 6×6×6 k-mesh, further k-points of its own for the field's response): 31 s on 16 vCPUs (AMD EPYC).", "pydefect, finite-size charge corrections, 30 runs: 2 to 4 s each on 4 vCPUs, summing to 77 s.", "Its runs, timed or not, include those on the perfect crystal, and the semilocal search for the defect's structures."]}}